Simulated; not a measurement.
{"fragment": "Cl", "formula": "Cl", "face": "ScSi(010)", "about": "Part of a network of reactions for the thermal atomic layer deposition of ScSi on itself. The slab was cut from the crystal at rev-vdW-DF2's lattice (a = 3.975, b = 9.870, c = 3.658 Å), and is 7.6 Å thick, with its lowest 50% of atoms held and Sc and Si outermost. In rev-vdW-DF2 it had the lowest surface energy of 26 endings of 9 low-index faces that aren't polar, each in its smallest cell, at chemical potentials midway between those of the film's equilibria with its two neighbouring solids. In rev-vdW-DF2's tests of this slab with Cl, CO and an adatom, a finer k-mesh than the energies' moved an energy of adsorption by up to 0.01 eV (0.6%), a wider cell (where the site was the same) by 0.007 eV (0.3%), and more held layers by 0.02 eV (1.1%), where the percentages are of those energies' mean size. Its low work function can bring the program's warning of density in the vacuum, but 7.5 Å more vacuum moved the energies of HN(CH₃)₂, CH₃ and Br by at most 0.001 eV (0.1% of their binding).", "method": "Plane-wave PAW DFT. rev-vdW-DF2 made the structures and vibrations, from starts that learned potentials proposed, and r²SCAN+rVV10, optB88-vdW and RPBE are single points on those structures. optB88-vdW is close kin to rev-vdW-DF2, so their agreement shows little, and RPBE has no dispersion, so it binds large fragments too weakly. A star marks what is adsorbed. Each fragment is alone in its cell on a clean face, where a film that grows is crowded and rough. Energies are electronic, with no zero-point energy unless they say so. The slab is Sc32Si32, with its lowest 32 atoms held, in a cell of 1.16 nm² by 22.5 Å, with a dipole correction. Its k-mesh is 2×2 shifted for structures and 3×3 for energies, which are extrapolated from a Gaussian smearing of 0.2 eV. Each energy had a search for lower electronic states. rev-vdW-DF2's also tested for a magnet, and the other methods have spin only where it found one. Free molecules and solids were relaxed in rev-vdW-DF2 too, in cells and meshes of their own, and each method has one cutoff for them and the slab. Atoms count as bonded within 1.22 times the sum of their covalent radii plus 0.1 Å, and hollows of different stacking aren't told apart. Wavenumbers are with the slab held still, so by the reduced mass the stretch of a bond to one of its atoms is too low, by up to about half where that atom is much the lighter.", "search": "The learned potential PET-MAD relaxed 32 starts, which were made by docking it at random sites. Another learned potential relaxed 48 more starts. DFT relaxed 3 of the proposed structures.", "known_errors": ["Against 9 binding energies of H, O and small molecules on Ru, Rh and Ir, derived from measurements, the mean absolute error was 0.33 eV (29% of the mean size) in rev-vdW-DF2, 0.49 (43%) in r²SCAN+rVV10, 0.33 (29%) in optB88-vdW and 0.29 (25%) in RPBE. In rev-vdW-DF2, all of them were too strong. RPBE's error is mostly that of NH₃ and two alkanes, which it binds too weakly or not at all. In rev-vdW-DF2, 7 differences between them of over 0.2 eV (0.61 on average) were 25% off, and 100% had the right sign. So rev-vdW-DF2 missed our pass mark (0.2 eV and 25%, with differences under 50% off and 85% right in sign). Trends between faces are barely tested. No measured case had a halogen, a precursor or a large ligand, or was on Mo or a compound.", "A random 75 early fragments were searched again, about three times as hard and from another seed. In rev-vdW-DF2 that found a state over 0.1 eV lower (3% of a mean formation energy) in 6 of them, by at most 0.8 eV. The larger ones among them had had about 50 to 65 starts on PET-MAD, where later ones have 112."], "adsorption_energy_eV": {"reaction": "Cl(g) → Cl*", "unpaired_electrons_in_the_gas": 1, "rev-vdW-DF2": -4.83, "r²SCAN+rVV10": -4.96, "optB88-vdW": -4.87, "RPBE": -4.47, "range": "0.49 eV, 10% of their mean size (0.13 eV without RPBE)", "signs": "agree"}, "formation_energy_eV": {"reaction": "HCl(g) → Cl* + 0.5 H2(g)", "rev-vdW-DF2": -2.56, "r²SCAN+rVV10": -2.69, "optB88-vdW": -2.67, "RPBE": -2.27, "range": "0.42 eV, 16% of their mean size (0.13 eV without RPBE)", "signs": "agree"}, "desorption": {"about": "Whole, by detailed balance with an ideal gas, assuming that every collision sticks with no barrier, on 15 sites a nm². It may react sooner. The adsorbate's atoms vibrate harmonically on a rigid slab, with imaginary modes and those under 50 cm⁻¹ raised to that, which understates the entropy of what is loosely bound.", "°C": [200, 300, 400], "rev-vdW-DF2_zero_point_change_on_adsorbing_eV": 0.02, "free_energy_of_adsorption_at_10_Pa_eV": {"rev-vdW-DF2": [-3.85, -3.65, -3.45], "r²SCAN+rVV10": [-3.98, -3.78, -3.57], "optB88-vdW": [-3.89, -3.69, -3.49], "RPBE": [-3.49, -3.28, -3.08]}, "log10_rate_constant_per_s": {"rev-vdW-DF2": [-36.9, -28.0, -21.7], "r²SCAN+rVV10": [-38.2, -29.1, -22.7], "optB88-vdW": [-37.3, -28.3, -22.0], "RPBE": [-33.0, -24.8, -19.0], "range": [5.2, 4.3, 3.7], "range_without_RPBE": [1.3, 1.1, 1.0]}}, "in_rev-vdW-DF2": {"bonded": "Cl to 2 Sc", "bonds_to_the_slab_Å": {"Cl1–Sc(s)": [2.62, 2.63]}, "bader_charge_e": -0.77, "work_function_eV": {"clean": 2.93, "with_it": 3.4}, "d_band_centre_of_the_bonded_atoms_when_clean_eV": 1.38, "largest_move_of_a_slab_atom_Å": 0.22, "wavenumbers_cm-1": "95 97 205", "poses_and_their_eV_above_it_on_the_structures_mesh": [["Cl to 2 Sc", 0.0], ["Cl to 1 Sc", 0.15]], "structure_Å": "Cl1 0.00 0.00 2.18; Sc(s) 1.13 1.23 0.16; Sc(s) -1.15 -1.24 0.16"}, "run_times": ["a search for a fragment's poses with the learned potential PET-MAD (65 atoms): 67 s on 16 vCPUs (Intel Xeon).", "relaxations with a learned potential, and not DFT (65 atoms): 4 s on one shared H100.", "rev-vdW-DF2 relaxation of a slab, 4 runs (64 to 65 atoms): 23 to 86 s each on 16 vCPUs (AMD EPYC, Intel Xeon).", "rev-vdW-DF2 single point on a slab, with a search for lower electronic states, 3 runs (64 to 65 atoms): 38 to 419 s each on 16 vCPUs (AMD EPYC, Intel Xeon).", "r²SCAN+rVV10 single point on a slab, with a search for lower electronic states, 2 runs (64 to 65 atoms): 73 to 267 s each on 16 vCPUs (AMD EPYC, Intel Xeon).", "optB88-vdW single point on a slab, with a search for lower electronic states, 2 runs (64 to 65 atoms): 42 to 47 s each on 16 vCPUs (AMD EPYC, Intel Xeon).", "RPBE single point on a slab, with a search for lower electronic states, 2 runs (64 to 65 atoms): 24 to 60 s each on 16 vCPUs (AMD EPYC, Intel Xeon).", "rev-vdW-DF2 force constants of an adsorbate by finite differences in the DFT code (65 atoms): 186 s on 16 vCPUs (Intel Xeon)."]}